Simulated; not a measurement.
{"formula": "ScAl3", "space_group": "Pm-3m", "property": "the elastic constants, and the bulk, shear and Young's moduli", "method": {"name": "small strains, starting from the crystal as relaxed in vdW-DF-cx", "program": "VASP 6.6.1", "run_in": "vdW-DF-cx", "as_run": ["VASP strained the relaxed crystal, in vdW-DF-cx."], "in_general": "The cell is strained slightly along each independent direction, its atoms are relaxed, and the elastic constants are read from the stresses, in the ground state's own method and magnetic order. The moduli are Hill's means for a dense polycrystal at 0 K. They say how a perfect crystal gives at first, and nothing of when it yields or breaks. Our DFT code, VASP or ABINIT gives the forces and stresses, and our own scripts fit the constants to them. Outside our DFT code they also relax the atoms, and they correct VASP's stress for its cutoff."}, "notes": ["VASP strained the relaxed crystal, in vdW-DF-cx."], "structure": {"cell": {"a": 4.085}, "sites": [["Sc", "1a", 0, 0, 0], ["Al", "3c", 0, 0.5, 0.5]], "relaxed_in": "vdW-DF-cx", "starting_structure": "a calculated one from the Materials Project"}, "values": {"bulk_modulus_in_GPa": 90, "shear_modulus_in_GPa": 73, "Young's_modulus_in_GPa": 173}, "notes_on_the_results": {"notes": ["Elastic constants in GPa (atoms relaxed under strains of about 2%): C₁₁ = 187, C₁₂ = 41.6, C₄₄ = 73.5.", "A polycrystal, by Hill's mean: bulk modulus 90.0 GPa, shear modulus 73.1 GPa, Young's modulus 173 GPa, Poisson's ratio 0.18."]}, "run_times": {"this_calculation": ["The learned potential PET-OMat, finite-difference Hessian to precondition DFT's relaxation, 2 runs (4 atoms): 1 s each on 4 vCPUs (AMD EPYC).", "VASP, vdW-DF-cx relaxation in a fixed cell for the elastic constants, 2 runs (4 atoms, 18×18×18 k-mesh, 1 step): 99 s to 2.0 min each on 16 vCPUs (Intel Xeon).", "Together these used 58 vCPU-minutes."]}}